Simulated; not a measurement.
{"formula": "Ba6PtRu2O12Cl2", "space_group": "P-3m1", "property": "Bader charges", "method": {"name": "r²SCAN, with Bader's analysis of the density", "program": "our DFT code", "known_error": "In our tests on over 100 crystals, our DFT code's and VASP's mean charges of an element differed by 0.01 e in the median, and by about 0.3 e at most, in perchlorates, where our DFT code's match a calculation with all the electrons."}, "notes": ["A Bader charge is not an oxidation state: in a salt it's usually smaller, and in an alloy it also counts how the atoms share the space.", "Our own script averages the atoms' charges, and gives any maximum of the density on a bond between two like atoms of a non-metal or metalloid to those atoms.", "The values leave out spin–orbit coupling.", "The remaining notes are on the crystal's structure and ground state.", "The magnetic orders were compared without spin–orbit coupling, which is strong on Ru, and can change which is lowest.", "r²SCAN can choose the wrong magnetic order, or give one to a crystal that really has none."], "caution": "The crystal's structure or ground state is in some doubt; see the notes after the results.", "structure": {"cell": {"a": 5.825, "c": 15.143}, "sites": [["Ba", "2d", "1/3", "2/3", 0.081], ["Ba", "2d", "1/3", "2/3", 0.3644], ["Ba", "2d", "1/3", "2/3", 0.7863], ["Pt", "1a", 0, 0, 0], ["Ru", "2c", 0, 0, 0.1816], ["O", "6i", 0.1517, 0.8483, 0.9133], ["O", "6i", 0.1609, 0.8391, 0.2424], ["Cl", "2d", "1/3", "2/3", 0.5775]], "relaxed_in": "r²SCAN", "starting_structure": "a measured one from the Crystallography Open Database"}, "values": {"mean_charges_e": {"Ba": 1.62, "Pt": 1.5, "Ru": 2.01, "O": -1.13, "Cl": -0.84}, "mean_basin_volumes_Å3": {"Ba": 24.6, "Pt": 12.2, "Ru": 10.0, "O": 13.8, "Cl": 37.6}}, "ground_state": {"method": "r²SCAN", "program": "our DFT code", "energy_above_hull_meV_per_atom": 1, "magnetic_order": "antiferromagnetic"}, "notes_on_the_results": {"notes": ["The basins leave out 6% of the cell, where the density is under 0.001 electrons per bohr³.", "The remaining notes are on the crystal's structure and ground state.", "A non-collinear magnetic order, of which none was calculated, is likely to be lower.", "Without a U, the gap in r²SCAN of a compound with moments on an open d shell can be several times too narrow."]}, "run_times": {"this_property": ["Our DFT code, r²SCAN single point with Bader charges (46 atoms, 96 k-points, spin-polarised): 3.1 min on 16 vCPUs (AMD EPYC)."]}}